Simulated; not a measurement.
{"formula": "BaHBr", "space_group": "P4/nmm", "property": "Seebeck coefficient against doping and temperature", "of": {"carriers": "holes"}, "method": {"name": "Boltzmann equation at a constant relaxation time, on HSE06's bands with spin–orbit coupling, as our own script fitted them to its levels and r²SCAN's", "program": "The DFT code and BoltzTraP2 26.3.1", "known_error": "In our only tests with gaps over 1 eV in r²SCAN, on three oxides and TiCoSb, whose gaps reach 2.2 eV, it fell short of all 14 measured coefficients, typically by a third."}, "notes": ["BoltzTraP2 interpolated the bands from 90 k-points that symmetry leaves distinct, and misses further points near the edges by about 1 meV.", "Each mass is that of one parabolic band with as many holes and the same conductivity or Seebeck coefficient.", "The values without an axis are for grains of all orientations side by side.", "While one sign of carrier conducts, the coefficient depends on how the relaxation time changes with energy, and not on its length. The second set of values has scattering in proportion to the density of states, which in doped crystals missed measurements by more, nearly always falling short, and sometimes had the wrong sign.", "The highest power factor is sought among the dopings of 10¹⁷ to 10²¹ per cm³ that give the coefficient the carriers' own sign, and leave the Fermi level within 0.5 eV of the gap.", "Doping only moves the Fermi level in the static crystal's bands, which is crude at 10²¹ per cm³. Phonon drag and polarons are left out, and whether the crystal can be so doped or so heated isn't calculated.", "The remaining notes are on the crystal's structure and ground state.", "The gap in r²SCAN+rVV10 is typically 20 to 30% too narrow, by our tests."], "structure": {"origin_choice": 2, "cell": {"a": 4.52, "c": 7.32}, "sites": [["Ba", "2c", 0.25, 0.25, 0.1943], ["H", "2a", 0.75, 0.25, 0], ["Br", "2c", 0.25, 0.25, 0.6568]], "relaxed_in": "r²SCAN+rVV10", "starting_structure": "a measured one from the Crystallography Open Database"}, "values": {"net_doping_per_cm3": [1e+18, 1e+19, 1e+20, 1e+21], "seebeck_coefficient_microvolt_per_K": {"300 K": [514, 318, 142, 45], "600 K": [616, 418, 229, 93], "900 K": [683, 485, 292, 132]}, "seebeck_coefficient_with_scattering_by_density_of_states_microvolt_per_K": {"300 K": [454, 260, 91, 1], "600 K": [546, 348, 160, 20], "900 K": [603, 405, 211, 48]}, "seebeck_coefficient_by_axis_microvolt_per_K": {"a": {"300 K": [515, 319, 143, 54], "600 K": [625, 427, 240, 119], "900 K": [708, 510, 318, 167]}, "c": {"300 K": [514, 318, 141, 41], "600 K": [611, 414, 224, 78], "900 K": [670, 472, 278, 109]}}, "conductivity_over_relaxation_time_1e18_per_ohm_m_s": {"300 K": [0.028, 0.28, 2.6, 18], "600 K": [0.024, 0.24, 2.2, 16], "900 K": [0.019, 0.19, 1.9, 15]}, "conductivity_over_relaxation_time_by_axis_1e18_per_ohm_m_s": {"a": {"300 K": [0.013, 0.13, 1.2, 8.8], "600 K": [0.011, 0.11, 1.1, 8.9], "900 K": [0.01, 0.1, 0.98, 8.7]}, "c": {"300 K": [0.059, 0.58, 5.4, 35], "600 K": [0.048, 0.48, 4.6, 31], "900 K": [0.038, 0.38, 3.6, 26]}}, "fermi_level_below_the_valence_band_top_eV": {"300 K": [-0.09, -0.03, 0.05, 0.23], "600 K": [-0.24, -0.12, 0.01, 0.21], "900 K": [-0.43, -0.25, -0.06, 0.18]}, "conductivity_mass_in_electron_masses": {"300 K": [0.99, 1.0, 1.1, 1.6], "600 K": [1.2, 1.2, 1.3, 1.7], "900 K": [1.5, 1.5, 1.5, 1.9]}, "seebeck_mass_in_electron_masses": {"300 K": [1.2, 1.2, 1.2, 1.5], "600 K": [1.3, 1.3, 1.3, 1.7], "900 K": [1.4, 1.4, 1.5, 1.7]}, "highest_power_factor_over_relaxation_time_1e10_W_per_m_K2_s": {"300 K": 5.3, "600 K": 14, "900 K": 25}, "doping_at_that_power_factor_per_cm3": {"300 K": 1e+20, "600 K": 4e+20, "900 K": 9e+20}, "seebeck_coefficient_at_that_power_factor_microvolt_per_K": {"300 K": 137, "600 K": 129, "900 K": 140}, "gap_of_these_bands_eV": 4.07}, "ground_state": {"method": "r²SCAN+rVV10", "program": "dft", "energy_above_hull_meV_per_atom": 0, "magnetic_order": "none"}, "notes_on_the_results": {"notes": ["The bands are r²SCAN's, corrected by a fit to HSE06's own levels at 58 k-points. Near the edges the fit misses a point that is left out of it by about 1 meV, on average.", "The bands have a gap of 4.07 eV, against a gap of 3.47 eV in r²SCAN with spin–orbit coupling.", "Within 0.3 eV of their top, the valence bands have maxima at Z (one valley). Valleys with a barrier of under 15 meV between them count as one."]}, "run_times": {"this_property": ["r²SCAN single point, 2 runs (6 atoms): 4 s (64 k-points) and 6 s (256 k-points) on 4 vCPUs (AMD EPYC).", "r²SCAN single point with band energies, 2 runs (6 atoms, 64 k-points): 5 s (bands at 18 k-points) and 6 s (bands at 63 k-points) on 4 vCPUs (AMD EPYC).", "r²SCAN+SOC single point with band energies, 2 runs (6 atoms, 64 k-points): 8 s (bands at 39 k-points) and 8 s (bands at 56 k-points) on 16 vCPUs (AMD EPYC).", "r²SCAN+SOC single point with band energies, 2 runs (6 atoms, 64 k-points): 8 s (bands at 10 k-points) and 18 s (bands at 23 k-points) on 4 vCPUs.", "Gaussian-process model of a hybrid's correction to the bands, 3 runs: 1 to 2 s each on 4 vCPUs (AMD EPYC), summing to 4 s.", "HSE06+SOC single point with band energies, 2 runs (6 atoms, 32 k-points, light settings): 28 s (bands at 20 k-points) and 30 s (bands at 28 k-points) on 16 vCPUs (AMD EPYC).", "BoltzTraP2, band interpolation and Boltzmann transport (6 atoms, 6 bands, 90 irreducible k-points): 5 s on 4 vCPUs (AMD EPYC).", "BoltzTraP2, band interpolation and search for valleys (6 atoms, 6 bands, 90 irreducible k-points): 3 s on 4 vCPUs (AMD EPYC).", "Together these used 24 vCPU-minutes."]}}